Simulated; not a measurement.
{"formula": "Fe13Co2", "space_group": "C2/m", "property": "magnetic ground state among collinear orders", "method": {"name": "r²SCAN", "program": "dft", "known_error": "On metals of V to Ni other than oxides and halides in our tests, it told rightly whether a magnet has a net moment or is an antiferromagnet in 82 of 96, made strong magnets' net moments 14% too large on average, and gave moments to 13 of 22 that have no magnetic order. Its competing phases and elements may have used one too. Put on one zero, their energies agreed within 0.13 meV per atom in nine of ten, but about one magnetic run in fifty ended in another state."}, "notes": ["The moments are spins alone, and a site's is that within a sphere whose radius is about 0.4 of its atom's shortest bond.", "A label such as Fe1 counts that element's sites, in the structure's order.", "Moments that are too large can reverse the polarisation's sign, as they do in iron.", "r²SCAN puts the magnetic metals Cr, Fe and Co too low in energy beside many of their compounds, so one that has been made can seem unstable, most of all where that element is among its competing phases.", "In our tests r²SCAN made most magnetic metals' net moments too large, a few by over half. A weak moment can be several times too large, and even a large one may not be real."], "caution": "Some of these results are doubtful; see the notes after them.", "values": {"magnetic_order": "ferromagnetic", "kind_of_order_is_decided_in_this_method": true, "net_moment_μB_per_formula_unit": 37.9, "magnetisation_T": 2.54, "site_moments_μB": {"Fe1": 2.81, "Fe2": 2.8, "Fe3": 2.7, "Fe4": 2.84, "Fe5": 2.86, "Fe6": 2.79, "Fe7": 2.74, "Co": 1.94}, "spin_polarisation_at_fermi_level_percent": -63, "list_of_orders": [{"order": "parallel spins", "energy_meV_per_magnetic_atom": 0}, {"order": "spins opposed in none of the Co–Fe4 pairs at 2.45 Å, none of the Co–Fe6 pairs at 2.45 Å, none of the Co–Fe2 pairs at 2.45 Å, none of the Fe2–Fe3 pairs at 2.46 Å and all of the Fe1–Fe3 pairs at 2.46 Å", "energy_meV_per_magnetic_atom": 107}, {"order": "spins opposed in none of the Co–Fe4 pairs at 2.45 Å, all of the Co–Fe6 pairs at 2.45 Å, none of the Co–Fe2 pairs at 2.45 Å, none of the Fe2–Fe3 pairs at 2.46 Å and none of the Fe1–Fe3 pairs at 2.46 Å", "energy_meV_per_magnetic_atom": 169}, {"order": "spins opposed in all of the Co–Fe4 pairs at 2.45 Å, none of the Co–Fe6 pairs at 2.45 Å, none of the Co–Fe2 pairs at 2.45 Å, none of the Fe2–Fe3 pairs at 2.46 Å and none of the Fe1–Fe3 pairs at 2.46 Å", "energy_meV_per_magnetic_atom": 181}]}, "structure": {"cell": {"a": 12.072, "b": 4.029, "c": 7.426, "beta": 105.92}, "sites": [["Fe", "2a", 0, 0, 0], ["Fe", "4i", 0.0681, 0, 0.3991], ["Fe", "4i", 0.1313, 0, 0.7981], ["Fe", "4i", 0.2677, 0, 0.6049], ["Fe", "4i", 0.3318, 0, 0.999], ["Fe", "4i", 0.3981, 0, 0.3991], ["Fe", "4i", 0.469, 0, 0.8014], ["Co", "4i", 0.1998, 0, 0.1993]], "relaxed_in": "r²SCAN", "starting_structure": "a calculated one from the Alexandria database"}, "ground_state": {"method": "r²SCAN", "program": "dft", "energy_above_hull_meV_per_atom": 7}, "notes_on_the_results": {"notes": ["By their coarse meshes of k-points, the list's energies can be several meV off.", "The polarisation is averaged over about 0.1 eV, and is negative since it favours the minority spin.", "This is the lowest state found from 47 collinear starts. The list's distances and energies, per Fe or Co atom, are from rougher runs with fewer k-points, on the structure relaxed from parallel spins. With the two compared states relaxed and with the full k-points, the best other state lies 106 meV per Fe or Co atom higher. The list leaves out further states, from +169 up."]}}